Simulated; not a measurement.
{"formula": "C16H40As2N2Se6", "space_group": "P-1", "property": "Bader charges", "method": {"name": "r²SCAN+rVV10, with Bader's analysis of the density", "program": "our DFT code", "known_error": "In our tests on over 100 crystals, our DFT code's and VASP's mean charges of an element differed by 0.01 e in the median, and by about 0.3 e at most, in perchlorates, where our DFT code's match a calculation with all the electrons."}, "notes": ["Sites are numbered by element in the order of the structure's list, and are given only where an element's atoms differ by 0.05 e or more.", "A Bader charge is not an oxidation state: in a salt it's usually smaller, and in an alloy it also counts how the atoms share the space.", "Our own script averages the atoms' charges, and gives any maximum of the density on a bond between two like atoms of a non-metal or metalloid to those atoms.", "The remaining notes are on the crystal's structure and ground state.", "In a crystal of molecules, the gap in r²SCAN+rVV10 was typically 35 to 45% narrower than by G₀W₀ in our tests."], "values": {"mean_charges_e": {"C": 0.1, "H": 0.04, "As": 0.49, "N": -0.99, "Se": -0.41}, "charges_of_unlike_sites_e": {"C1": 0.23, "C2": -0.04, "C3": -0.03, "C4": 0.25, "C5": -0.03, "C6": 0.24, "C7": 0.24, "C8": -0.03, "H1": 0.08, "H2": 0.06, "H3": 0.03, "H4": 0.04, "H5": 0.03, "H6": 0.03, "H7": 0.08, "H8": 0.05, "H9": 0.05, "H10": 0.02, "H11": 0.07, "H12": 0.03, "H13": 0.04, "H14": 0.03, "H15": 0.03, "H16": 0.02, "H17": 0.05, "H18": 0.02, "H19": 0.07, "H20": 0.05, "Se1": -0.7, "Se2": -0.27, "Se3": -0.25}, "mean_basin_volumes_Å3": {"C": 8.8, "H": 6.3, "As": 25.2, "N": 7.2, "Se": 34.9}}, "structure": {"cell": {"a": 7.413, "b": 8.302, "c": 12.759, "alpha": 98.34, "beta": 96.82, "gamma": 114.87}, "sites": [["C", "2i", 0.0033, 0.2017, 0.3271], ["C", "2i", 0.1201, 0.3551, 0.4252], ["C", "2i", 0.263, 0.9703, 0.8996], ["C", "2i", 0.2685, 0.707, 0.7147], ["C", "2i", 0.2976, 0.0975, 0.5763], ["C", "2i", 0.3165, 0.0202, 0.7943], ["C", "2i", 0.3183, 0.9332, 0.6024], ["C", "2i", 0.4888, 0.7551, 0.7556], ["H", "2i", 0.028, 0.0823, 0.333], ["H", "2i", 0.0529, 0.2463, 0.2547], ["H", "2i", 0.0748, 0.3204, 0.5004], ["H", "2i", 0.1116, 0.4803, 0.415], ["H", "2i", 0.102, 0.9231, 0.9004], ["H", "2i", 0.1423, 0.0809, 0.5672], ["H", "2i", 0.1749, 0.6435, 0.7707], ["H", "2i", 0.2103, 0.6096, 0.6374], ["H", "2i", 0.2491, 0.8187, 0.5329], ["H", "2i", 0.2796, 0.3833, 0.433], ["H", "2i", 0.2657, 0.1203, 0.7756], ["H", "2i", 0.307, 0.8677, 0.9214], ["H", "2i", 0.3454, 0.0948, 0.9622], ["H", "2i", 0.3953, 0.2211, 0.6371], ["H", "2i", 0.3443, 0.1153, 0.4992], ["H", "2i", 0.411, 0.1778, 0.297], ["H", "2i", 0.4799, 0.0792, 0.7987], ["H", "2i", 0.452, 0.1591, 0.1632], ["H", "2i", 0.479, 0.9683, 0.6249], ["H", "2i", 0.4969, 0.6278, 0.76], ["As", "2i", 0.1037, 0.7428, 0.1283], ["N", "2i", 0.2247, 0.8644, 0.6959], ["Se", "2i", 0.0954, 0.7758, 0.3092], ["Se", "2i", 0.2312, 0.5158, 0.1278], ["Se", "2i", 0.2557, 0.4484, 0.9454]], "relaxed_in": "r²SCAN+rVV10", "starting_structure": "a measured one from the Crystallography Open Database"}, "ground_state": {"method": "r²SCAN+rVV10", "program": "our DFT code", "energy_above_hull_meV_per_atom": 67, "magnetic_order": "none"}, "notes_on_the_results": {"notes": ["The basins leave out 3% of the cell, where the density is under 0.001 electrons per bohr³."]}, "run_times": {"this_property": ["Our DFT code, r²SCAN+rVV10 single point with Bader charges (66 atoms, 75 k-points): 37 s on 16 vCPUs (AMD EPYC)."]}}